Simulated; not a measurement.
{"formula": "Fr2TlLaI6", "space_group": "Fm-3m", "property": "spin–orbit splittings at the band edges", "method": {"name": "r²SCAN with spin–orbit coupling", "program": "dft", "known_error": "In our tests on 11 semiconductors with no atom heavier than tellurium, r²SCAN's split-off energies were typically 5% under the measured ones (in Carrier and Wei, arXiv:cond-mat/0403409), while its gaps are usually too narrow, and its spin splittings have had only one test against measurement (Sakano et al., arXiv:1205.3005)."}, "notes": ["The bands, and so the gap, were made self-consistent with spin–orbit coupling, with no atom moved.", "The crystal has an inversion, which with time reversal keeps every level twofold, so no band's spins are split.", "The remaining notes are on the crystal's structure and ground state.", "Nearly all the compounds of Fr from which the hull is built are copies of like elements' compounds, so a missing competing phase is likelier than usual.", "Without spin–orbit coupling, the gap in r²SCAN+rVV10 of a halide of Tl or Pb is typically about 10% too narrow.", "With spin–orbit coupling a gap in r²SCAN+rVV10 is usually too narrow, so it needn't be nearer the real one than the gap without."], "values": {"r²SCAN_gap_without_the_coupling_eV": 3.22, "r²SCAN_gap_with_the_coupling_eV": 3.01, "valence_top_at": "L", "conduction_bottom_at": "W", "valence_spin_splitting_meV": 0, "valence_spin_splitting_coefficient_α_eV_Å": 0, "conduction_spin_splitting_meV": 0, "conduction_spin_splitting_coefficient_α_eV_Å": 0}, "structure": {"cell": {"a": 12.838}, "sites": [["Fr", "8c", 0.25, 0.25, 0.25], ["Tl", "4a", 0, 0, 0], ["La", "4b", 0.5, 0.5, 0.5], ["I", "24e", 0.2565, 0, 0]], "relaxed_in": "r²SCAN+rVV10", "starting_structure": "a guess, made by putting other elements into a known structure and scaling its cell"}, "ground_state": {"method": "r²SCAN+rVV10", "program": "dft", "energy_above_hull_meV_per_atom": 64, "magnetic_order": "none"}, "notes_on_the_results": {"notes": ["Without the coupling, neither edge is a threefold level that lies clear of the other bands, so no split-off energy is given."]}, "run_times": {"this_property": ["r²SCAN single point, 2 runs (10 atoms): 8 s (16 k-points) and 14 s (4×4×4 k-mesh) on 4 vCPUs (Intel Xeon).", "r²SCAN single point with band energies, 2 runs (10 atoms, 16 k-points): 16 s (bands at 13 k-points) and 21 s (bands at 22 k-points) on 4 vCPUs (Intel Xeon).", "r²SCAN+SOC single point with band energies (10 atoms, 16 k-points, with a search for the band edges over many further k-points): 5.4 min on 16 vCPUs (Intel Xeon).", "Together these used 90 vCPU-minutes."]}}